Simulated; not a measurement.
{"formula": "C6H12MgO14P2", "space_group": "P-1", "property": "Seebeck coefficient against doping and temperature", "of": {"carriers": "holes"}, "method": {"name": "Boltzmann equation at a constant relaxation time, on r²SCAN's bands with spin–orbit coupling and without rVV10", "program": "The DFT code and BoltzTraP2 26.3.1", "known_error": "In our only tests with gaps over 1 eV in r²SCAN, on three oxides and TiCoSb, whose gaps reach 2.2 eV, it fell short of all 14 measured coefficients, typically by a third. Our checks add no k-points between the lines that a note describes, so a value can occasionally be off by several times what they show, above all where many bands cross near an edge, as in a supercell."}, "notes": ["Each mass is that of one parabolic band with as many holes and the same conductivity or Seebeck coefficient.", "The values without an axis are for grains of all orientations side by side. In so low a symmetry the axes are the conductivity's principal ones, which are found anew at each doping and temperature.", "While one sign of carrier conducts, the coefficient depends on how the relaxation time changes with energy, and not on its length. The second set of values has scattering in proportion to the density of states, which in doped crystals missed measurements by more, nearly always falling short, and sometimes had the wrong sign.", "The highest power factor is sought among the dopings of 10¹⁷ to 10²¹ per cm³ that give the coefficient the carriers' own sign, and leave the Fermi level within 0.5 eV of the gap.", "Doping only moves the Fermi level in the static crystal's bands, which is crude at 10²¹ per cm³. Phonon drag and polarons are left out, and whether the crystal can be so doped or so heated isn't calculated.", "The remaining notes are on the crystal's structure and ground state.", "The gap in r²SCAN+rVV10 is typically 20 to 30% too narrow, by our tests."], "caution": "Some of these results are doubtful; see the notes after them.", "structure": {"cell": {"a": 5.046, "b": 5.302, "c": 11.8, "alpha": 87.04, "beta": 88.69, "gamma": 86.47}, "sites": [["Mg", "1a", 0, 0, 0], ["H", "2i", 0.0604, 0.9954, 0.4005], ["H", "2i", 0.2127, 0.1545, 0.7996], ["H", "2i", 0.3022, 0.0626, 0.2839], ["H", "2i", 0.3783, 0.7563, 0.8361], ["H", "2i", 0.4515, 0.3053, 0.5551], ["H", "2i", 0.4408, 0.1263, 0.8883], ["C", "2i", -0.0195, 0.6417, 0.6744], ["C", "2i", 0.1358, 0.1261, 0.3364], ["C", "2i", 0.209, 0.5689, 0.5989], ["P", "2i", 0.2663, 0.4928, 0.1354], ["O", "2i", 0.0879, 0.5482, 0.2494], ["O", "2i", 0.1576, 0.2845, 0.0755], ["O", "2i", 0.2747, 0.7527, 0.0784], ["O", "2i", 0.2794, 0.0471, 0.8632], ["O", "2i", 0.2979, 0.3313, 0.6106], ["O", "2i", 0.3009, 0.7243, 0.5302], ["O", "2i", 0.4486, 0.5823, 0.8188]], "relaxed_in": "r²SCAN+rVV10", "starting_structure": "a measured one from the Crystallography Open Database"}, "values": {"net_doping_per_cm3": [1e+18, 1e+19, 1e+20, 1e+21], "seebeck_coefficient_microvolt_per_K": {"300 K": [719, 520, 323, 138], "600 K": [776, 578, 380, 181], "900 K": [794, 595, 397, 194]}, "seebeck_coefficient_with_scattering_by_density_of_states_microvolt_per_K": {"300 K": [678, 480, 282, 94], "600 K": [746, 547, 349, 153], "900 K": [774, 576, 377, 176]}, "seebeck_coefficient_by_axis_microvolt_per_K": {"best conducting": {"300 K": [718, 519, 322, 135], "600 K": [772, 574, 375, 176], "900 K": [790, 591, 392, 190]}, "second": {"300 K": [725, 526, 329, 145], "600 K": [785, 586, 388, 189], "900 K": [801, 602, 404, 201]}, "third": {"300 K": [695, 497, 301, 124], "600 K": [769, 571, 373, 178], "900 K": [796, 598, 399, 199]}}, "conductivity_over_relaxation_time_1e18_per_ohm_m_s": {"300 K": [0.0029, 0.029, 0.28, 2.4], "600 K": [0.0019, 0.019, 0.19, 1.7], "900 K": [0.0014, 0.014, 0.14, 1.3]}, "conductivity_over_relaxation_time_by_axis_1e18_per_ohm_m_s": {"best conducting": {"300 K": [0.0053, 0.053, 0.52, 4.5], "600 K": [0.0035, 0.035, 0.35, 3.1], "900 K": [0.0025, 0.025, 0.25, 2.2]}, "second": {"300 K": [0.0028, 0.028, 0.28, 2.5], "600 K": [0.002, 0.02, 0.2, 1.8], "900 K": [0.0015, 0.015, 0.15, 1.4]}, "third": {"300 K": [0.00044, 0.0044, 0.043, 0.33], "600 K": [0.00026, 0.0026, 0.026, 0.23], "900 K": [0.00019, 0.0019, 0.019, 0.17]}}, "fermi_level_below_the_valence_band_top_eV": {"300 K": [-0.16, -0.1, -0.04, 0.03], "600 K": [-0.38, -0.26, -0.14, -0.01], "900 K": [-0.61, -0.43, -0.25, -0.06]}, "conductivity_mass_in_electron_masses": {"300 K": [9.9, 9.9, 10, 12], "600 K": [15, 15, 15, 16], "900 K": [20, 20, 20, 22]}, "seebeck_mass_in_electron_masses": {"300 K": [5.7, 5.7, 5.7, 5.4], "600 K": [4.5, 4.5, 4.4, 4.0], "900 K": [3.4, 3.4, 3.4, 3.0]}, "highest_power_factor_over_relaxation_time_1e10_W_per_m_K2_s": {"300 K": 4.8, "600 K": 5.6, "900 K": 4.8}, "doping_at_that_power_factor_per_cm3": {"300 K": 7e+20, "600 K": 9e+20, "900 K": 9e+20}, "seebeck_coefficient_at_that_power_factor_microvolt_per_K": {"300 K": 169, "600 K": 194, "900 K": 201}, "gap_of_these_bands_eV": 3.72}, "ground_state": {"method": "r²SCAN+rVV10", "program": "dft", "energy_above_hull_meV_per_atom": 132, "magnetic_order": "none"}, "notes_on_the_results": {"notes": ["The holes are so heavy that they may hop rather than move in bands, which the calculation assumes.", "The bands have a gap of 3.72 eV, against a gap of 3.72 eV without spin–orbit coupling.", "Within 0.3 eV of their top, the valence bands have maxima at the zone-boundary point k = (0.5, 0.5, 0.5) (one valley) and at the zone-boundary point k = (0.5, 0.5, 0) (one valley, 0.06 eV lower). Here k is in the reciprocal axes of the conventional cell. Valleys with a barrier of under 15 meV between them count as one. Where two bands cross, the interpolation can make the crossing look like a valley.", "The sums count the calculated bands' states within 1.2 eV of the band edges, with BoltzTraP2's limit on the Fermi function's argument (fd._FD_XMAX) set to 60. For the second set, our script finds the mean squared velocity at each energy in bins of 0.005 meV, on up to eight randomly shifted k-meshes.", "BoltzTraP2 interpolated the bands from 820 k-points that symmetry leaves distinct, and misses further points near the edges by about 1 meV. The crystal's lattice planes lie up to 11.8 Å apart, so each k-point near a band edge was put on a line of 16 across the zone, at right angles to those planes. As a check, the sums were repeated with lines of half as many, and with a Fourier series that is smoother from one line to the next, each time with other random shifts. That changes the given tables of Seebeck coefficients and conductivities by 1% or less, with a coefficient's size taken as at least 86 μV/K and at most 500.", "The remaining notes are on the crystal's structure and ground state.", "Its volume ends 6% smaller than in the measured structure from which it began. The calculation leaves out thermal and zero-point expansion."]}, "run_times": {"this_property": ["r²SCAN single point, 2 runs (35 atoms): 7 s (32 k-points) and 17 s (128 k-points) on 16 vCPUs (AMD EPYC).", "r²SCAN single point with band energies, 3 runs (35 atoms, 32 k-points): from 7 s (bands at 15 k-points) to 20 s (bands at 134 k-points) on 16 vCPUs (AMD EPYC), summing to 35 s.", "r²SCAN+SOC single point with band energies, 2 runs (35 atoms, 32 k-points): 32 s (bands at 68 k-points) and 49 s (bands at 95 k-points) on 16 vCPUs (AMD EPYC).", "r²SCAN+SOC single point with band energies, 3 runs (35 atoms, 32 k-points): from 1.9 min to 4.3 min (both of those: bands at 230 k-points) on 16 vCPUs (Intel Xeon), summing to 9.7 min.", "BoltzTraP2, band interpolation and Boltzmann transport, 3 runs (35 atoms, 8 bands): from 22 s (412 irreducible k-points) to 41 s (820 irreducible k-points) on 4 vCPUs (AMD EPYC), summing to 1.7 min.", "BoltzTraP2, band interpolation and search for valleys (35 atoms, 8 bands, 135 irreducible k-points): 2 s on 4 vCPUs (Intel Xeon).", "Together these used 3.3 vCPU-hours."]}}